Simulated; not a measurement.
{"formula": "MgAl2O4", "space_group": "Fd-3m", "property": "sound speeds, the Debye temperature, and rough estimates of the thermal conductivity", "method": {"name": "Christoffel's equation for sound, starting from the crystal as relaxed in r²SCAN+rVV10", "program": "dft", "run_in": "r²SCAN+rVV10", "by_quantity": ["Debye temperature, longitudinal speed of sound, transverse speed of sound: r²SCAN+rVV10, from the elastic constants"], "in_general": "The elastic constants, from strained cells in the ground state's own method, give the speeds and the Debye temperature. Cahill's model gives the conductivity of a glass, and Slack's formula a rough one for the crystal, with no scattering calculated and the anharmonicity guessed from Poisson's ratio. In our test on 51 measured crystals, with r²SCAN's elastic constants, Slack's was typically off by a factor of 2.6, either way. The ground state's own program gives the stresses. Our own scripts fit the elastic constants to them, and apply the published formulas."}, "structure": {"origin_choice": 2, "cell": {"a": 8.07}, "sites": [["Mg", "8a", 0.125, 0.125, 0.125], ["Al", "16d", 0.5, 0.5, 0.5], ["O", "32e", 0.2635, 0.2635, 0.2635]], "relaxed_in": "r²SCAN+rVV10", "starting_structure": "a measured one from the Crystallography Open Database"}, "values": {"longitudinal_sound_speed_of_a_polycrystal_in_km/s": 9.8, "shear_sound_speed_of_a_polycrystal_in_km/s": 5.45, "Debye_mean_of_the_sound_speeds_in_km/s": 5.97, "highest_sound_speed_in_any_direction_in_km/s": 10.66, "lowest_sound_speed_in_any_direction_in_km/s": 4.13, "acoustic_impedance_of_a_polycrystal_in_MRayl": 35.2, "Debye_temperature_from_the_elastic_constants_in_K": 843, "least_lattice_thermal_conductivity_at_300_K_by_Cahill's_model_in_W/(m_K)": 1.66, "lattice_thermal_conductivity_at_300_K_by_Slack's_formula_in_W/(m_K)": 17.3}, "notes_on_the_results": {"notes": ["Sound, from the elastic constants by the DFT code's r²SCAN+rVV10: in a polycrystal 9.80 km/s lengthwise and 5.45 in shear, from a bulk modulus of 203 GPa, a shear modulus of 107 GPa and a density of 3.60 g/cm³. Its acoustic impedance is 35.2 MRayl.", "The three waves' speeds in km/s are 8.90, 6.55 and 6.55 along a. Over all directions they range from 4.13 to 10.66.", "Debye temperature: 843 K, from a mean speed of 5.97 km/s, which is over the single crystal's directions and weights the slowest waves most.", "Cahill's model gives 1.66 W/(m K) at 300 K for the conductivity that its lattice would have as a glass, which is roughly the least that it could have.", "Slack's formula gives 17 W/(m K) at 300 K, for 14 atoms in the primitive cell and a Grüneisen parameter of 1.64, which is only guessed from Poisson's ratio, 0.28. No scattering of phonons was calculated."]}, "run_times": {"this_calculation": ["r²SCAN+rVV10 relaxation in a fixed cell for the elastic constants, 2 runs (14 atoms, 5×5×5 k-mesh): 11 s (4 steps) and 12 s (5 steps) on 16 vCPUs (Intel Xeon).", "r²SCAN+rVV10 relaxation in a fixed cell for the elastic constants (14 atoms, 5×5×5 k-mesh, 1 step): 6 s on 4 vCPUs (Intel Xeon).", "Together these used 6.5 vCPU-minutes."]}}